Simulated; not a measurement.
{"formula": "YPd4Zn8", "space_group": "I4/mmm", "property": "orbital make-up of the electronic states", "method": {"name": "r²SCAN, with Löwdin's projections of the states", "program": "our DFT code", "known_error": "In our tests on 61 crystals, our DFT code and VASP agreed within 0.05 eV on a centre and 1 point on a share nine times in ten, but another choice of orbitals often changes a share by 10 to 60% of itself, and typically moves a centre by 0.1 eV, or by 0.3 for an early metal's d and 0.7 for a metal's p."}, "notes": ["Our DFT code projects the states on free atoms' orbitals, made orthogonal by Löwdin's method, and our own script averages over energy, so counts and shares are approximate.", "A shell's centre is the mean energy of the middle 80% of its filled states, over all its element's atoms, and its marks are the means around their 10% and 90% points. Its count includes its share of the bonds, so a formally empty shell has one too.", "In our tests against measurement (in arXiv:1505.05245 and arXiv:2007.11150), r²SCAN put the d states of Zn and Cd 1.6 to 3.2 eV too high.", "Energies are from the Fermi level, and states are counted down to −12 eV, or −17 for Y 4d and Zn 3d. A shell may have gaps between its marks, so its centre is a mean and needn't be a level. Weight in a distant band can pull a mark far out, and the centre too.", "Densities of states are of both spins, and are converged to about 5%, except beside narrow peaks and in dips. Those at the Fermi level are averaged over about 0.1 eV, so beside a steep edge they take in its tail.", "The d shell of Y is wide enough to take in part of the neighbours' states, so its weight in the filled states and at the Fermi level can be too high."], "caution": "Some of these results are doubtful; see the notes after them.", "values": {"filled_shells": {"Y 4d": {"electrons_per_atom": 2.4, "centre_eV": -2.45, "lower_mark_eV": -6.4, "upper_mark_eV": -0.2}, "Pd 4d": {"electrons_per_atom": 9.5, "centre_eV": -3.47, "lower_mark_eV": -5.5, "upper_mark_eV": -2.0}, "Zn 3d": {"electrons_per_atom": 10.0, "centre_eV": -7.46, "lower_mark_eV": -7.9, "upper_mark_eV": -6.9}}, "states_at_the_fermi_level_per_eV_per_atom": 0.44, "mean_states_per_eV_per_atom_in_ranges_from_the_fermi_level": {"−1.5 to 0 eV": 0.35, "−0.3 to 0 eV": 0.45, "0 to 0.3 eV": 0.41, "0 to 1.5 eV": 0.39}, "shares_at_the_fermi_level_percent": {"Y 4d": 25, "Pd 4d": 14, "Zn 3d": 1, "the rest": 60}, "states_at_the_fermi_level_per_eV_per_atom_of_its_element": {"Y 4d": 1.4, "Pd 4d": 0.2, "Zn 3d": 0.01}}, "structure": {"cell": {"a": 8.675, "c": 5.417}, "sites": [["Y", "2a", 0, 0, 0], ["Pd", "8f", 0.25, 0.25, 0.25], ["Zn", "8i", 0.3484, 0, 0], ["Zn", "8j", 0.2822, 0.5, 0]], "relaxed_in": "r²SCAN", "starting_structure": "a calculated one from the Alexandria database"}, "ground_state": {"method": "r²SCAN", "program": "our DFT code", "energy_above_hull_meV_per_atom": 59, "magnetic_order": "none"}, "notes_on_the_results": {"notes": ["Within 1.5 eV of the Fermi level the density of states, per eV and atom and averaged over about 0.1 eV, is highest (0.51) at +0.80 eV. Within 1.5 eV of the Fermi level it is lowest (0.27) at −1.05 eV.", "The rest of the states lies in shells that aren't named, such as most elements' outer s, or in no orbital, as between the atoms. At the Fermi level it is so large that the named shells are a poor description. Most metals' empty p shells aren't projected on, so their neighbours' counts and shares take in part of that weight."]}, "run_times": {"this_property": ["Our DFT code, r²SCAN single point with density of states (13 atoms, 8×8×8 k-mesh, 14×14×14 k-mesh for the density of states): 23 s on 16 vCPUs (AMD EPYC)."]}}